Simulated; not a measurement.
{"formula": "Ba3Fe2RhO9", "space_group": "P6_3mc", "property": "orbital make-up of the electronic states", "method": {"name": "r²SCAN+U (U = 2.5 eV on Fe), with Löwdin's projections of the states", "program": "our DFT code", "known_error": "In our tests on eleven compounds of Cr to Ni, VASP's U, which acts on other orbitals than our DFT code's, gave the d states 1 to 9 points more of the valence edge, in one made the lowest empty state another band's, and moved the d states' centre up by up to 0.4 eV and the anion's p down by up to 0.6 in the five where those were compared, while another choice of orbitals often changes a share by 10 to 60% of itself."}, "notes": ["Our DFT code projects the states on free atoms' orbitals, made orthogonal by Löwdin's method, and our own script averages over energy, so counts and shares are approximate.", "A shell's centre is the mean energy of the middle 80% of its filled states, over all its element's atoms, and its marks are the means around their 10% and 90% points. Its count includes its share of the bonds, so a formally empty shell has one too.", "What a shell has below the lowest energy that is counted, as in the 2s bands of N, O and F, is left out, so its count can be short.", "Energies are from the valence-band top, and states are counted down to −12 eV, or −17 for Ba 5p. A shell may have gaps between its marks, so its centre is a mean and needn't be a level. Weight in a distant band can pull a mark far out, and the centre too.", "The U lowers the filled states of the shell that it acts on and raises the empty ones, so these figures depend on its size.", "The shares of the highest filled and the lowest empty state are means over any states that are degenerate with them. Those within 0.3 eV can differ, since a flatter band nearby can outweigh that state.", "The rest of the states lies in shells that aren't named, such as most elements' outer s, or in no orbital, as between the atoms. Most metals' empty p shells aren't projected on, so their neighbours' counts and shares take in part of that weight.", "The empty d shell of Ba is projected on for the shares, and not for the counts.", "The d shell of Ba is wide enough to take in part of the neighbours' states, so its weight in the filled states can be too high.", "These states are calculated without spin–orbit coupling, which would split Ba 5p.", "The remaining notes are on the crystal's structure and ground state.", "r²SCAN+U can choose the wrong magnetic order, or give one to a crystal that really has none."], "caution": "The crystal's structure or ground state is in some doubt; see the notes after the results.", "structure": {"cell": {"a": 5.74, "c": 14.092}, "sites": [["Ba", "2a", 0, 0, 0], ["Ba", "2b", "1/3", "2/3", 0.1585], ["Ba", "2b", "1/3", "2/3", 0.8415], ["Fe", "2a", 0, 0, 0.2418], ["Fe", "2b", "1/3", "2/3", 0.6036], ["Rh", "2b", "1/3", "2/3", 0.4082], ["O", "6c", 0.1704, 0.8296, 0.3329], ["O", "6c", 0.166, 0.834, 0.6694], ["O", "6c", 0.4842, 0.5158, 0.4958]], "relaxed_in": "r²SCAN+U (U = 2.5 eV on Fe)", "starting_structure": "a guess, made by putting other elements into another crystal's structure, and relaxing or resizing it with learned potentials"}, "values": {"filled_shells": {"Ba 5p": {"electrons_per_atom": 5.9, "centre_eV": -10.68, "lower_mark_eV": -11.0, "upper_mark_eV": -9.5}, "Fe 3d": {"electrons_per_atom": 5.7, "centre_eV": -5.25, "lower_mark_eV": -6.6, "upper_mark_eV": -1.4}, "Rh 4d": {"electrons_per_atom": 6.6, "centre_eV": -4.72, "lower_mark_eV": -6.3, "upper_mark_eV": -0.9}, "O 2p": {"electrons_per_atom": 5.1, "centre_eV": -2.3, "lower_mark_eV": -5.5, "upper_mark_eV": -0.6}}, "shares_within_0.3_eV_of_the_valence_band_top_percent": {"O 2p": 77, "Fe 3d": 15, "Rh 4d": 3, "Ba 5d": 2, "the rest": 3}, "shares_within_0.3_eV_of_the_conduction_band_bottom_percent": {"O 2p": 50, "Rh 4d": 40, "Ba 5d": 4, "Fe 3d": 3, "the rest": 4}, "shares_of_the_highest_filled_state_percent": {"O 2p": 82, "Fe 3d": 12, "Rh 4d": 3, "Ba 5d": 1, "the rest": 2}, "shares_of_the_lowest_empty_state_percent": {"O 2p": 52, "Rh 4d": 39, "Fe 3d": 3, "Ba 5d": 1, "the rest": 5}, "other_spins_edge_below_the_valence_band_top_eV": 0.37, "other_spins_edge_above_the_conduction_band_bottom_eV": 2.32, "top_and_bottom_have_opposite_spins": false}, "ground_state": {"method": "r²SCAN+U", "program": "our DFT code", "energy_above_hull_meV_per_atom": 0, "magnetic_order": "ferrimagnetic", "kind_of_order_is_decided_in_this_method": false}, "notes_on_the_results": {"notes": ["The highest energy at which Ba 5p holds most of the states is −10.30 eV, and the next band begins 3.40 eV above that.", "The remaining notes are on the crystal's structure and ground state.", "The magnetic order is undecided, since the lowest states are too close to rank with confidence.", "Against the structure on which the magnetic orders were first compared, the lowest one's relaxation shifts atoms by up to 0.10 Å.", "The electrons with a U may settle in several states, and this is the lowest that a search found in this cell.", "The crystal has moments on Rh, which has no U, and in our tests on such compounds the gap in r²SCAN+U was typically a third of HSE06's.", "The ground state leaves out spin–orbit coupling, which is strong on Rh, and can change or remove the moments, and with them the order and any gap."]}, "run_times": {"this_property": ["Our DFT code, r²SCAN+U single point with density of states, 2 runs (30 atoms, 108 k-points, 484-point k-mesh for the density of states, spin-polarised): 2.5 to 2.6 min each on 16 vCPUs (AMD EPYC).", "Of these, the runs added for the analysis of the shells (methods run: r²SCAN+U) used 42 vCPU-minutes.", "Of these, the runs added for the analysis of the band edges (methods run: r²SCAN+U) used 39 vCPU-minutes.", "A calculation may also rest on runs that weren't added for it."]}}